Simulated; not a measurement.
{"formula": "SbP5O14", "space_group": "Pnma", "property": "point defect", "of": {"defect": "interstitial H"}, "method": {"name": "HSE06 supercell at one k-point, with the atoms held where r²SCAN left them after a search in PBEsol, and corrected for its size", "program": "VASP 6.6.1, with our DFT code for the band gap and the permittivities, and pydefect 0.10.1 for the correction", "known_error": "Hydrogen's levels were 0.09 eV from measured ones on average in eight semiconductors, though in wide gaps it came out deep where a shallow state is also seen."}, "notes": ["Charges from +1 to −1 were calculated, in a supercell of 80 atoms whose images lie 8.7 Å apart. There, at one mean-value k-point, away from Γ, VASP relaxed twelve defect structures with PBEsol, and then, with r²SCAN, the best at each charge that the defect held. A relaxation stops, often at its first step in the second functional, once it is predicted to gain under 4 meV more in the first or 8 meV in the second, and that gain is counted. One that runs out of steps may have up to 50 meV left. The size correction (after Kumagai and Oba) uses a static permittivity of 11 to 21 by axis.", "Only its likeliest places were calculated, so a lower one may have been missed. Only the nearest neighbours are listed, so longer bonds may be left out.", "The remaining notes are on the crystal's structure and ground state.", "The gap in r²SCAN is typically 20 to 30% too narrow, by our tests.", "With spin–orbit coupling a gap in r²SCAN is usually too narrow, so it needn't be nearer the real one than the gap without."], "caution": "Some of these results are doubtful; see the notes after them.", "structure": {"cell": {"a": 8.739, "b": 12.884, "c": 9.117}, "sites": [["Sb", "4c", 0.0207, 0.25, 0.083], ["P", "4c", 0.435, 0.25, 0.0056], ["P", "8d", 0.0029, 0.582, 0.2999], ["P", "8d", 0.248, 0.5652, 0.7721], ["O", "4c", 0.2768, 0.25, 0.9492], ["O", "4c", 0.4707, 0.25, 0.165], ["O", "8d", 0.0059, 0.6305, 0.156], ["O", "8d", 0.0296, 0.1536, 0.5641], ["O", "8d", 0.1248, 0.5026, 0.6755], ["O", "8d", 0.1511, 0.1161, 0.1617], ["O", "8d", 0.1559, 0.526, 0.3491], ["O", "8d", 0.1737, 0.6259, 0.8893]], "relaxed_in": "r²SCAN", "starting_structure": "a guess, made by putting other elements into another crystal's structure, and relaxing or resizing it with learned potentials"}, "values": {"host_band_gap_eV": 6.32, "stable_charges": [1, -1], "transition_levels": [{"charges": "+1/-1", "above_valence_band_eV": 3.83, "below_conduction_band_eV": 2.49}]}, "ground_state": {"method": "r²SCAN", "program": "our DFT code", "energy_above_hull_meV_per_atom": 0, "magnetic_order": "none"}, "notes_on_the_results": {"notes": ["VASP then ran HSE06 on four of the defect's structures and on the perfect cell, with the atoms held. Those are the states that were stable in r²SCAN or might become so, and the hybrid hasn't tested any other charge. The valence-band top is the perfect cell's highest level, moved by r²SCAN's step from its k-point to the true top, and the gap of 6.3 eV is HSE06's by our DFT code. These values leave out spin–orbit coupling, which narrows the ground state's gap by 0.14 eV.", "As the Fermi level rises through the gap, the defect's charge goes from +1 to −1. (+1/−1) lies 3.83 eV above the valence-band top and 2.49 eV below the conduction-band bottom. It takes more than one electron at once (negative U), and there the charge 0 lies 0.99 eV higher.", "Counting from the valence-band top, the study from r²SCAN's energies, in the same gap, has (+1/−1) at 3.74 eV.", "At a charge of +1, it has 1 O at 1.06 Å. At a charge of −1, it has 1 P at 1.39 Å.", "HSE06 often makes so wide a gap too narrow, by a few tenths of an eV or, in the widest, by over 2 eV, so levels may lie further from one edge or both than is given, and one just inside the true gap may be missed.", "The remaining notes are on the crystal's structure and ground state.", "The ground state's band edges weren't searched for again with spin–orbit coupling, so its gap with that may be too wide."]}, "run_times": {"this_property": ["Our DFT code, r²SCAN single point (80 atoms, 12 k-points): 10 s on 16 vCPUs (AMD EPYC).", "Our DFT code, HSE06 single point with band energies (80 atoms, 4 k-points, bands at 2 k-points): 5.6 min on 32 vCPUs (Intel Xeon).", "Our DFT code, r²SCAN single point with band energies (80 atoms, 24 k-points, bands at 4 k-points): 55 s on 16 vCPUs (Intel Xeon).", "Our DFT code, r²SCAN DFPT Γ-point phonons, permittivity and Born charges with their ground state (80 atoms, 12 k-points, further k-points of its own for the field's response): 4.3 min on 16 vCPUs (AMD EPYC).", "pydefect, finite-size charge corrections, 22 runs: 2 to 6 s each on 4 vCPUs, summing to 69 s.", "Its runs, timed or not, include those on the perfect crystal, and the semilocal search for the defect's structures."]}}